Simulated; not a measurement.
{"formula": "MgO", "space_group": "Fm-3m", "property": "a dopant's or impurity's charge states, levels and formation energy", "of": {"defect": "Se on O's site"}, "series": ["Guests on O's site in MgO (Fm-3m)", "Se on O's site in different crystals"], "results": {"r²SCAN": {"method": {"name": "r²SCAN supercell at one k-point, searched from several starting structures in PBEsol, corrected for its size, and set against HSE06's band edges, with the energies of the states that are stable or nearly so from a larger supercell of 160 atoms", "program": "VASP 6.6.1 for the supercells and the alignment of the band edges, and our DFT code for the host's permittivities, gap in HSE06 and competing phases, with our own scripts for the search, the relaxations and the size correction", "known_error": "As it's run here, against 16 measured levels of s and p elements on a site (12 in Si or Ge), this method was 0.09 eV off on average, or 7% of the gap (34% at worst), where guessing mid-gap is 31% off. That passed our mark. It gave no value for 2 more. The tests of the method as it's run here weren't blind: the calculation, and our rules for which values count, were refined after results on those cases had been seen, though nothing was fitted to them. Formation energies were checked only for 8 interstitial 3d metals in Si, and were 0.43 eV (16%) from measured ones on average, and mostly too low.", "formation_energies": "They are VASP's, all lowered by 0.10 eV, which is our DFT code's difference from it on single points at a charge of 0, each with its own elements. That is because VASP's PAW files here are lighter. At a charge of +4 the shifted energy still lies about 0.17 eV above our DFT code's."}, "values": {"host_band_gap_in_HSE06_eV": 6.54, "stable_charges": [4, 2, 1, 0], "further_charges_may_be_stable": true, "transition_levels": [{"charges": "+4/+2", "above_valence_band_eV": 0.28, "below_conduction_band_eV": 6.25}, {"charges": "+2/+1", "above_valence_band_eV": 0.65, "below_conduction_band_eV": 5.89}, {"charges": "+1/0", "above_valence_band_eV": 1.3, "below_conduction_band_eV": 5.24}], "formation_energy_with_fermi_level_at_valence_band_top_eV": {"+4": 2.05, "+3": 2.42, "+2": 2.62, "+1": 3.27, "0": 4.57}, "formation_energy_with_fermi_level_in_mid_gap_eV": 4.57, "growth_for_these_energies": {"favours_the_defect": "most", "chemical_potentials_from_elements_at_0_K_eV": {"Se": -0.04, "O": -3.04}, "in_equilibrium_with": ["solid MgSe from the Materials Project"]}, "unpaired_electrons": {"+4": 0, "+2": 2, "+1": 1, "0": 0}, "capture_of_a_carrier": {"charge_before": 1, "captures": "electron", "zero_phonon_line_eV": 5.24, "relaxation_energy_eV": 0.85, "mean_phonon_energy_meV": 72, "huang_rhys_factor": 11.8, "classical_barrier_to_nonradiative_capture_eV": 5.69, "emission_peak_if_radiative_eV": 4.39, "emission_width_at_300_K_eV": 0.62}}, "bader_charges": {"method": "Bader's partition of r²SCAN's density in our DFT code, on VASP's structures and spins, in units of e. They are usually much smaller than formal charges.", "by_the_cell's_charge": {"+4": {"guest": 0.67, "nearest_neighbours": [{"element": "O", "count": 2, "mean_charge": -1.34}]}, "+2": {"guest": -0.93, "nearest_neighbours": [{"element": "Mg", "count": 6, "mean_charge": 1.73}]}, "+1": {"guest": -1.21, "nearest_neighbours": [{"element": "Mg", "count": 6, "mean_charge": 1.73}]}, "0": {"guest": -1.64, "nearest_neighbours": [{"element": "Mg", "count": 6, "mean_charge": 1.72}]}}}, "second_code": {"method": "Our DFT code repeated the stable states in r²SCAN as single points on VASP's structures and spins, with its own PAW files and its own energies of the elements. It then searched each for a lower electronic state, with the spin free and the atoms held. The structures, the band edges, any change in a larger supercell and any hydrogen-like estimate are taken from the first calculation, so those aren't checked.", "levels_above_valence_band": {"(+4/+2)": {"VASP_eV": 0.28, "dft_eV": 0.36, "difference_as_percent_of_the_gap": 1.1}, "(+2/+1)": {"VASP_eV": 0.65, "dft_eV": 0.67, "difference_as_percent_of_the_gap": 0.3}, "(+1/0)": {"VASP_eV": 1.3, "dft_eV": 1.31, "difference_as_percent_of_the_gap": 0.1}}, "formation_energy_from_the_elements_in_mid_gap": {"VASP_eV": 7.68, "dft_eV": 7.58, "difference_as_percent": -1.3}, "search_by_charge": {"+4": "It found no state more than 0.05 eV lower.", "+2": "It found no state more than 0.05 eV lower.", "+1": "It found no state more than 0.05 eV lower.", "0": "It found no state more than 0.05 eV lower."}}, "g0w0": {"method": "Our DFT code ran G₀W₀ from r²SCAN, without spin–orbit coupling, on the host's own cell, with a k-mesh of 5×5×5, and on the defect's closed shells, with the supercell's 78 sites and one k-point. A closed shell's quasiparticle gives the level with the atoms held, and our own code corrects that for the cell's size, taking its charge as a point. VASP's energy of the relaxation that follows is added where an electron leaves, and subtracted where one arrives. A level that takes several electrons at once is the mean of its steps. These levels weren't converged in the cell's size or checked against measurements, and a d or f level can depend strongly on the functional from which G₀W₀ starts.", "host's_gap_eV": 8.15, "levels": {"(+1/0)": {"r²SCAN's_level_as_percent_of_HSE06's_gap": 20, "G₀W₀'s_level_above_its_valence_band_eV": 1.48, "as_percent_of_its_gap": 18, "steps": [{"from_charge": 0, "to_charge": 1, "G₀W₀'s_level_with_the_atoms_held_eV": 0.8, "r²SCAN's_relaxation_energy_eV": 0.68}]}}}}, "HSE06": {"method": {"name": "HSE06 supercell at one k-point, with the atoms relaxed from where r²SCAN left them after a search in PBEsol, and corrected for its size, with r²SCAN's changes of energy in a larger supercell of 160 atoms", "program": "Our DFT code, after the semilocal runs in VASP 6.6.1, with our own scripts for the search, the relaxations and the size correction", "known_error": "As it's run here, against 18 measured levels of s and p elements on a site (13 in Si or Ge), this method was 0.08 eV off on average, or 9% of the gap (36% at worst), and mostly too high, where guessing mid-gap is 32% off. That passed our mark. The tests of the method as it's run here weren't blind: the calculation, and our rules for which values count, were refined after results on those cases had been seen, though nothing was fitted to them."}, "values": {"host_band_gap_eV": 6.54, "stable_charges": [4, 1, 0], "further_charges_may_be_stable": true, "transition_levels": [{"charges": "+4/+1", "above_valence_band_eV": 0.54, "below_conduction_band_eV": 5.99}, {"charges": "+1/0", "above_valence_band_eV": 1.05, "below_conduction_band_eV": 5.49}], "capture_of_a_carrier": {"charge_before": 1, "captures": "electron", "zero_phonon_line_eV": 5.49, "relaxation_energy_eV": 0.98, "mean_phonon_energy_meV": 72, "huang_rhys_factor": 13.6, "classical_barrier_to_nonradiative_capture_eV": 5.17, "emission_peak_if_radiative_eV": 4.51, "emission_width_at_300_K_eV": 0.67}}}, "DD-RSH-CAM": {"method": {"name": "DD-RSH-CAM supercell at one k-point, with the atoms relaxed from where r²SCAN left them after a search in PBEsol, and corrected for its size, with r²SCAN's changes of energy in a larger supercell of 160 atoms", "program": "Our DFT code, after the semilocal runs in VASP 6.6.1, with our own scripts for the search, the relaxations and the size correction", "known_error": "As it's run here, against 16 measured levels of s and p elements on a site (13 in Si or Ge), this method was 0.10 eV off on average, or 10% of the gap (42% at worst), and mostly too high, where guessing mid-gap is 31% off. That passed our mark. It gave no value for 2 more. The tests of the method as it's run here weren't blind: the calculation, and our rules for which values count, were refined after results on those cases had been seen, though nothing was fitted to them."}, "values": {"host_band_gap_eV": 8.53, "stable_charges": [4, 1, 0], "further_charges_may_be_stable": true, "transition_levels": [{"charges": "+4/+1", "above_valence_band_eV": 2.03, "below_conduction_band_eV": 6.5}, {"charges": "+1/0", "above_valence_band_eV": 2.15, "below_conduction_band_eV": 6.37}], "capture_of_a_carrier": {"charge_before": 1, "captures": "electron", "zero_phonon_line_eV": 6.37, "relaxation_energy_eV": 1.14, "mean_phonon_energy_meV": 72, "huang_rhys_factor": 15.7, "classical_barrier_to_nonradiative_capture_eV": 6.04, "emission_peak_if_radiative_eV": 5.24, "emission_width_at_300_K_eV": 0.72}}}}, "formation_energy_from_the_elements_in_mid_gap": {"about": "The guest comes from its element at 0 K, and any atom that it replaces returns to its own, so no compound limits their chemical potentials. The Fermi level is in the middle of HSE06's gap, and each method has its own lowest charge there. The elements have r²SCAN's structures and magnetic orders in each method, but for weak moments and moves worth under 0.05 eV, and any change that r²SCAN found in a larger supercell is added in each. Unless it's noted otherwise, the r²SCAN and rev-vdW-DF2 values are VASP's, shifted by our DFT code's difference from it on single points in r²SCAN. The HSE06 value comes from the same code and supercells as its levels, with no dispersion forces. The rev-vdW-DF2 value comes from single points in VASP on r²SCAN's structures and spins, at each charge within 0.5 eV of the lowest in r²SCAN. HSE06's and rev-vdW-DF2's formation energies haven't been checked against measurements.", "r²SCAN": {"program": "VASP, shifted towards our DFT code", "charge": 0, "energy_eV": 7.58}, "HSE06": {"program": "our DFT code", "charge": 0, "energy_eV": 7.28, "by_charge_with_fermi_level_at_valence_band_top_eV": {"+4": 4.59, "+1": 6.23, "0": 7.28}}, "rev-vdW-DF2": {"program": "VASP, shifted towards our DFT code", "charge": 0, "energy_eV": 7.77}, "agreement": {"on_the_sign": "they agree", "spread_eV": 0.49, "spread_as_percent_of_the_mean_size": 6}}, "explaining_quantities": {"about": "These are for the first supercell, and the charges that came out stable, except those whose energy is only an estimate. Each functional relaxes from the last one's structure, and stops once it's predicted to gain under 8 meV more (16 in r²SCAN, after its first step), so distances may be a few hundredths of an Å off its own minimum, or still the last one's. One k-point can split bonds that should be equal, by as much as 6% for a soft centre in a narrow gap, and so a splitting of that size doesn't show a real distortion. A guest's move off its site may be false too. Orbitals are Kohn–Sham ones at the supercell's one k-point, which misses the band edges, and count from that functional's own valence-band top with no correction for the cell's charge, so they aren't transition levels. The nearest atoms needn't all be bonded.", "host_band_edges_on_r²SCAN's_structure_with_the_mean_potentials_aligned": {"r²SCAN": {"valence_band_top_eV": 0.0, "conduction_band_bottom_eV": 5.66}, "HSE06": {"valence_band_top_eV": -0.84, "conduction_band_bottom_eV": 5.7}}, "host_static_permittivity_in_r²SCAN_principal_values": [9.8, 9.8, 9.8], "r²SCAN": {"moments_and_shares": "within VASP's atomic spheres", "nearest_atoms_of_the_replaced_atom_Å": {"Mg": [2.1, 2.1, 2.1, 2.1, 2.1, 2.1]}, "by_charge": {"+4": {"nearest_atoms_Å": {"O": [2.74], "Mg": [2.26, 2.55, 2.56]}, "guest_off_its_site_Å": 1.52, "largest_move_of_a_host_atom_Å": 1.4, "the_cell's_moment_μB": 0, "highest_filled_orbital": {"eV": 0.07, "percent_on_the_guest": 31}, "lowest_empty_orbital": {"eV": 3.27, "percent_on_the_guest": 47}}, "+2": {"no_atom_moved_in_this_functional": true, "nearest_atoms_Å": {"Mg": [2.36, 2.36, 2.37, 2.37, 2.38, 2.38], "O": [2.95, 2.95]}, "guest_off_its_site_Å": 0.0, "largest_move_of_a_host_atom_Å": 0.28, "the_cell's_moment_μB": 2, "moment_on_the_guest_μB": 0.57, "highest_filled_orbital": {"eV": 0.12, "percent_on_the_guest": 30}, "lowest_empty_orbital": {"eV": 0.38, "percent_on_the_guest": 35}}, "+1": {"no_atom_moved_in_this_functional": true, "nearest_atoms_Å": {"Mg": [2.34, 2.35, 2.35, 2.35, 2.35, 2.35]}, "guest_off_its_site_Å": 0.0, "largest_move_of_a_host_atom_Å": 0.26, "the_cell's_moment_μB": 1, "moment_on_the_guest_μB": 0.33, "highest_filled_orbital": {"eV": 0.33, "percent_on_the_guest": 33}, "lowest_empty_orbital": {"eV": 0.69, "percent_on_the_guest": 42}}, "0": {"no_atom_moved_in_this_functional": true, "nearest_atoms_Å": {"Mg": [2.32, 2.32, 2.32, 2.32, 2.32, 2.32]}, "guest_off_its_site_Å": 0.0, "largest_move_of_a_host_atom_Å": 0.22, "the_cell's_moment_μB": 0, "highest_filled_orbital": {"eV": 0.67, "percent_on_the_guest": 42}, "lowest_empty_orbital": {"eV": 6.47, "percent_on_the_guest": 1}}}}, "HSE06": {"moments_and_shares": "Hirshfeld's and Voronoi's, in our DFT code", "nearest_atoms_of_the_replaced_atom_Å": {"Mg": [2.1, 2.1, 2.1, 2.1, 2.1, 2.1]}, "by_charge": {"+4": {"nearest_atoms_Å": {"Mg": [2.26, 2.56, 2.56, 2.74]}, "guest_off_its_site_Å": 1.53, "largest_move_of_a_host_atom_Å": 1.4, "the_cell's_moment_μB": 0, "highest_filled_orbital": {"eV": 0.31, "percent_on_the_guest": 32}, "lowest_empty_orbital": {"eV": 4.72, "percent_on_the_guest": 41}}, "+1": {"nearest_atoms_Å": {"Mg": [2.35, 2.35, 2.36, 2.36, 2.36, 2.36]}, "guest_off_its_site_Å": 0.0, "largest_move_of_a_host_atom_Å": 0.27, "the_cell's_moment_μB": 1, "moment_on_the_guest_μB": 0.47, "highest_filled_orbital": {"eV": 0.48, "percent_on_the_guest": 35}, "lowest_empty_orbital": {"eV": 1.7, "percent_on_the_guest": 45}}, "0": {"no_atom_moved_in_this_functional": true, "nearest_atoms_Å": {"Mg": [2.32, 2.32, 2.32, 2.32, 2.32, 2.32]}, "guest_off_its_site_Å": 0.0, "largest_move_of_a_host_atom_Å": 0.22, "the_cell's_moment_μB": 0, "highest_filled_orbital": {"eV": 0.83, "percent_on_the_guest": 41}, "lowest_empty_orbital": {"eV": 7.37, "percent_on_the_guest": 1}}}}, "DD-RSH-CAM": {"moments_and_shares": "Hirshfeld's and Voronoi's, in our DFT code", "nearest_atoms_of_the_replaced_atom_Å": {"Mg": [2.1, 2.1, 2.1, 2.1, 2.1, 2.1]}, "by_charge": {"+4": {"nearest_atoms_Å": {"Mg": [2.28, 2.56, 2.57, 2.72]}, "guest_off_its_site_Å": 1.55, "largest_move_of_a_host_atom_Å": 1.4, "the_cell's_moment_μB": 0, "highest_filled_orbital": {"eV": 0.64, "percent_on_the_guest": 38}, "lowest_empty_orbital": {"eV": 7.1, "percent_on_the_guest": 40}}, "+1": {"nearest_atoms_Å": {"Mg": [2.37, 2.37, 2.38, 2.38, 2.38, 2.38], "O": [2.94, 2.94]}, "guest_off_its_site_Å": 0.0, "largest_move_of_a_host_atom_Å": 0.28, "the_cell's_moment_μB": 1, "moment_on_the_guest_μB": 0.53, "highest_filled_orbital": {"eV": 0.73, "percent_on_the_guest": 40}, "lowest_empty_orbital": {"eV": 3.7, "percent_on_the_guest": 50}}, "0": {"nearest_atoms_Å": {"Mg": [2.33, 2.33, 2.33, 2.34, 2.34, 2.34]}, "guest_off_its_site_Å": 0.0, "largest_move_of_a_host_atom_Å": 0.24, "the_cell's_moment_μB": 0, "highest_filled_orbital": {"eV": 1.17, "percent_on_the_guest": 46}, "lowest_empty_orbital": {"eV": 9.43, "percent_on_the_guest": 1}}}}}, "structure": {"host": {"relaxed_in": "r²SCAN", "relaxed_by": "our DFT code", "cell": {"a": 4.204}, "sites": [["Mg", "4a", 0, 0, 0], ["O", "4b", 0.5, 0.5, 0.5]], "starting_structure": "a measured one from the Crystallography Open Database"}, "defect_in_r²SCAN": {"supercell_vectors_Å": [[-6.306, 4.204, 6.306], [-6.306, -6.306, 4.204], [6.306, 4.204, 6.306]], "the_16_nearest_atoms_from_the_guest_by_charge_Å": {"+4": [["O", -0.56, 1.68, -0.27], ["O", -0.56, -0.26, 1.68], ["Mg", -1.51, -1.19, -1.18], ["Mg", 1.6, 1.96, -0.36], ["Mg", 1.6, -0.35, 1.97], ["O", -0.65, -2.64, -0.37], ["Mg", -0.71, 1.87, 1.88], ["O", -0.65, -0.39, -2.65], ["O", 1.45, 1.73, 1.75], ["O", -2.94, -0.37, -0.37], ["Mg", 1.43, -2.68, -0.39], ["Mg", 1.43, -0.41, -2.69], ["Mg", -0.69, 1.7, -2.57], ["Mg", -0.69, -2.57, 1.71], ["O", 1.4, 1.64, -2.4], ["O", 1.41, -2.39, 1.66]], "+2": [["Mg", 0.02, 2.36, 0.04], ["Mg", -0.02, -2.36, -0.04], ["Mg", 0.01, 0.05, 2.37], ["Mg", -0.01, -0.05, -2.37], ["Mg", 2.38, 0.02, 0.01], ["Mg", -2.38, -0.02, -0.01], ["O", 0.0, -2.08, 2.09], ["O", 0.0, 2.08, -2.09], ["O", -2.1, 0.01, 2.09], ["O", 2.1, -0.01, -2.1], ["O", 2.11, -2.1, 0.0], ["O", -2.11, 2.1, 0.0], ["O", 2.12, 0.01, 2.11], ["O", -2.12, -0.01, -2.11], ["O", 2.13, 2.13, 0.0], ["O", -2.13, -2.12, 0.0]], "+1": [["Mg", -0.02, 2.34, 0.02], ["Mg", 0.02, -2.35, -0.02], ["Mg", 0.05, 0.03, 2.35], ["Mg", -0.04, -0.04, -2.35], ["Mg", -2.35, 0.02, -0.04], ["Mg", 2.35, -0.03, 0.04], ["O", -2.1, 0.01, 2.1], ["O", 2.1, -0.01, -2.1], ["O", 0.0, 2.11, -2.11], ["O", 0.0, -2.11, 2.11], ["O", 2.13, 2.12, 0.0], ["O", -2.12, -2.12, 0.0], ["O", 0.0, 2.14, 2.15], ["O", 0.0, -2.15, -2.15], ["O", -2.15, 2.15, 0.0], ["O", -2.15, -0.01, -2.15]], "0": [["Mg", 0.0, -2.32, 0.0], ["Mg", -0.01, 0.01, 2.32], ["Mg", 0.0, 0.0, -2.32], ["Mg", 0.0, 2.32, -0.01], ["Mg", 2.32, 0.0, 0.0], ["Mg", -2.32, 0.0, 0.0], ["O", 0.0, -2.15, 2.15], ["O", 0.0, 2.15, -2.15], ["O", 0.0, 2.15, 2.15], ["O", 0.0, -2.15, -2.15], ["O", 2.15, -2.15, 0.0], ["O", -2.15, 0.0, 2.15], ["O", 2.15, 2.15, 0.0], ["O", 2.15, 0.0, 2.15], ["O", -2.15, -2.15, 0.0], ["O", -2.16, 2.15, 0.0]]}}}, "notes": {"on all the methods": ["Charges from +4 to −2 were calculated, in a supercell of 78 atoms whose images lie 9.9 Å apart. There, at one mean-value k-point, away from Γ, VASP relaxed 57 defect structures with PBEsol, and then, with r²SCAN, the best at each charge that the defect held. A relaxation stops, often at its first step in the second functional, once it is predicted to gain under 4 meV more in the first or 8 meV in the second (16 after its first step), and that gain is counted. One that runs out of steps may have up to 50 meV left. The size correction (after Kumagai and Oba) uses a static permittivity of 9.8. Of the structures in PBEsol, 28 began from random distortions, at charges of +4, +3, +2, +1 and 0. Where PBEsol left other forms near the best there, the lowest few were relaxed in r²SCAN too. Last, four in PBEsol began from the best structure of a nearby charge. That stage found no clearly lower state that is counted.", "No charge more positive than +4 was calculated, though it may reach one, so a level may be missing, and the formation energy too high.", "An electron that might trap itself beside it wasn't sought.", "Only the nearest neighbours are listed, so longer bonds may be left out.", "Every value leaves out spin–orbit coupling, which in r²SCAN hardly changes the host's gap.", "The host was relaxed with its symmetry kept. On a coarser k-mesh that both codes took, VASP's gap with the supercell's PAW files differs from our DFT code's in HSE06 by −0.033 eV (−0.5%), and in DD-RSH-CAM by −0.105 eV (−1.2%). The conduction-band bottom is set by our DFT code's gap, so depths below it from VASP's cells would change by as much against VASP's own.", "DD-RSH-CAM's share of exact exchange comes from the electronic permittivity in r²SCAN, and wasn't made self-consistent. Fitted to the screening in the random-phase approximation on r²SCAN's bands, its inverse range is 1.47 Å⁻¹.", "The search can still miss a lower structure. In 91 settled defects of a random sample, twelve further random starting structures at each charge that they held lowered the least energy at some Fermi level by over 0.1 eV in 11, in r²SCAN's first supercell. The median of those falls was 0.4 eV (17% of the gap), and the largest 1.9 eV. Counting unstable charges too, 27 of 424 states fell by over 0.1 eV. This record's values include no such further random structures.", "To scale any error here, 0.1 eV is 1.5% of this crystal's gap in HSE06. The tests and other runs of ours that the methods' notes cite mostly used earlier builds of the programs."], "on r²SCAN": ["Aligned by the mean electrostatic potential, HSE06's valence-band top lies 0.84 eV below r²SCAN's, and its conduction-band bottom 0.04 eV above r²SCAN's, whose gap is 5.66 eV with the supercell's settings. Unless it is said below, a deep level stays put while those edges move, so its depth changes by that edge's shift.", "With r²SCAN, VASP also relaxed the states that are stable or nearly so in a larger supercell, of 160 atoms whose images lie 12.6 Å apart, and corrected them likewise. That changed their energies by +0.18 eV at +4, −0.04 eV at +3, −0.03 eV at +2, −0.07 eV at +1 and −0.07 eV at 0. The results include those changes, while the structures and the relaxation that follows a capture are the first cell's. Any other charge takes the change of the nearest one that was repeated. Counting from the valence-band top, the first cell alone gave (+4/+2) at 0.39 eV; (+2/+1) at 0.68 eV; (+1/0) at 1.31 eV. A still larger cell might move (+4/+2) by up to as much again, either way.", "The level (+4/+2) takes more than one electron at once, but there the charge +3 lies 0.08 eV higher, so near that a negative U isn't shown.", "At a charge of 0, it has 6 Mg at 2.32 Å, where O had 6 Mg at 2.10 Å. At a charge of +1, with one unpaired electron and 40% of the atoms' spin on one Se, it has 6 Mg at 2.35 Å, where O had 6 Mg at 2.10 Å. At a charge of +2, with two unpaired electrons and 34% of the atoms' spin on one Se, it has 6 Mg at 2.37 Å, where O had 6 Mg at 2.10 Å.", "At a charge of +1 the defect can capture an electron from the conduction-band bottom, which frees 5.24 eV. The atoms then move, by 1.0 amu^½ Å in mass-weighted distance, and give 0.85 eV to phonons, so the emission peaks at 4.39 eV. Of that relaxation, 0.47 eV is the correction for the cell's size, mostly for the ions' polarisation beyond it. The motion and its forces are only those within the cell. By the forces that set off that motion, the phonons' mean energy is 72 meV, and so the Huang–Rhys factor is 12. That makes the band 0.58 eV wide at half its height in the cold, and 0.62 eV at 300 K. The two states' parabolas cross 5.7 eV up, which is the classical barrier to capture without light. Any error in HSE06's gap passes into these energies. Stiff modes rule the phonons' mean energy, so the Huang–Rhys factor is a lower bound. In our tests of an earlier version of this method in GaN, emission peaks were 0.15 to 0.9 eV too low, or 4 to 26% of its gap.", "That near the valence-band top, and at so high a charge, (+4/+2) may not lie in the gap at all, given the error of the correction for the cell's size.", "O₂ is taken as no richer than at 1000 K and 1 bar, and all else is at 0 K.", "The size correction reaches 3.7 eV in the first supercell, so the energy at a charge of +4 and +3 is less sure. The level (+4/+2) lies inside r²SCAN's own valence band, and would leave the gap if it moved with that edge to HSE06's. The level (+2/+1) lies inside r²SCAN's own valence band, and would leave the gap if it moved with that edge to HSE06's. By this method, the last hole at a charge of +4 is bound hardly more deeply, if at all, than one that traps itself in the perfect crystal, which gains 0.33 eV with its self-interaction avoided. So it may belong or pass to the host, and that charge may not be stable. HSE06 often makes so wide a gap too narrow, by a few tenths of an eV or, in the widest, by over 2 eV, so levels may lie further from one edge or both than is given, and one just inside the true gap may be missed. The edges' error also passes into the formation energies of charged states, and of those with a shallow or localised carrier.", "The chemical potentials rest on energies at 0 K in r²SCAN, by our DFT code, of the elements, the host and any competing phases, each relaxed within its symmetry and searched for lower magnetic states in small cells. Those phases were picked from lists of known and predicted crystals by earlier calculations and learned potentials' estimates, so one may have been missed. Unmeasured cells that seem to be only the host with a little of the guest weren't counted.", "The formation energy depends only on the difference between the two chemical potentials, and other pairs may give the same."], "on HSE06": ["Our DFT code then relaxed the perfect cell and five of the defect's structures in HSE06, on the same lattice. The perfect cell's atoms hardly moved. The valence-band top is the perfect cell's highest level, moved by HSE06's step from its k-point to the true top, and the gap of 6.5 eV is HSE06's by our DFT code.", "At each structure's end our DFT code searched for a lower electronic state, with the net spin free. The atoms were held in that search, so it can miss a state that is lower only once they have moved. For the states that count it found none more than 0.03 eV lower.", "With r²SCAN, VASP also relaxed the states that are stable or nearly so in a larger supercell, of 160 atoms whose images lie 12.6 Å apart, and corrected them likewise. That changed their energies by +0.18 eV at +4, −0.04 eV at +3, −0.03 eV at +2, −0.07 eV at +1 and −0.07 eV at 0. HSE06 wasn't run in that cell, and its energies at those charges are given the same changes. A still larger cell might move a level by up to as much again, either way. Any other charge takes the change of the nearest one that was repeated.", "As the Fermi level rises through the gap, the defect's charge goes from +4 to +1, then 0. (+4/+1) lies 0.54 eV above the valence-band top and 5.99 eV below the conduction-band bottom. It takes more than one electron at once (negative U), and there the charge +3 lies 0.95 eV higher and +2 lies 0.25 eV higher. (+1/0) lies 1.05 eV above the valence-band top and 5.49 eV below the conduction-band bottom. No negative state was found to be stable in the gap.", "Counting from the valence-band top, the study from r²SCAN's energies, in the same gap, has (+4/+2) at 0.28 eV; (+2/+1) at 0.65 eV; (+1/0) at 1.30 eV.", "At a charge of 0, it has 6 Mg at 2.32 Å, where O had 6 Mg at 2.10 Å. At a charge of +1, with one unpaired electron and 47% of the atoms' spin on one Se, it has 6 Mg at 2.36 Å, where O had 6 Mg at 2.10 Å.", "The defect's own relaxation in HSE06 gained 0.02 eV at +4, 0.08 eV at +3, 0.07 eV at +2, 0.01 eV at +1 and 0.00 eV at 0.", "At a charge of +1 the defect can capture an electron from the conduction-band bottom, which frees 5.49 eV. The atoms then move, by 1.1 amu^½ Å in mass-weighted distance, and give 0.98 eV to phonons, so the emission peaks at 4.51 eV. Of that relaxation, 0.48 eV is the correction for the cell's size, mostly for the ions' polarisation beyond it. The motion and its forces are only those within the cell. By the forces that set off that motion, the phonons' mean energy is 72 meV, and so the Huang–Rhys factor is 14. That makes the band 0.63 eV wide at half its height in the cold, and 0.67 eV at 300 K. The two states' parabolas cross 5.2 eV up, which is the classical barrier to capture without light. Any error in HSE06's gap passes into these energies. Stiff modes rule the phonons' mean energy, so the Huang–Rhys factor is a lower bound. This hybrid's light, as it's calculated here, wasn't checked against measurement.", "In the study in r²SCAN, the last hole at a charge of +4 is bound hardly more deeply, if at all, than one that traps itself in the perfect crystal, which gains 0.33 eV with its self-interaction avoided. So it may belong or pass to the host, and that charge may not be stable. HSE06 often makes so wide a gap too narrow, by a few tenths of an eV or, in the widest, by over 2 eV, so levels may lie further from one edge or both than is given, and one just inside the true gap may be missed."], "on DD-RSH-CAM": ["Our DFT code then relaxed the perfect cell and five of the defect's structures in DD-RSH-CAM, on the same lattice. The perfect cell's atoms hardly moved. The valence-band top is the perfect cell's highest level, moved by DD-RSH-CAM's step from its k-point to the true top, and the gap of 8.5 eV is DD-RSH-CAM's by our DFT code. DD-RSH-CAM's share of exact exchange falls from 100% at short range to 33% at long range, which is the inverse of the crystal's electronic permittivity, and is half way between at 0.3 Å.", "At each structure's end our DFT code searched for a lower electronic state, with the net spin free. The atoms were held in that search, so it can miss a state that is lower only once they have moved. For the states that count it found none more than 0.03 eV lower.", "With r²SCAN, VASP also relaxed the states that are stable or nearly so in a larger supercell, of 160 atoms whose images lie 12.6 Å apart, and corrected them likewise. That changed their energies by +0.18 eV at +4, −0.04 eV at +3, −0.03 eV at +2, −0.07 eV at +1 and −0.07 eV at 0. DD-RSH-CAM wasn't run in that cell, and its energies at those charges are given the same changes. A still larger cell might move a level by up to as much again, either way. Any other charge takes the change of the nearest one that was repeated.", "As the Fermi level rises through the gap, the defect's charge goes from +4 to +1, then 0. (+4/+1) lies 2.03 eV above the valence-band top and 6.50 eV below the conduction-band bottom. It takes more than one electron at once (negative U), and there the charge +3 lies 1.95 eV higher and +2 lies 0.64 eV higher. (+1/0) lies 2.15 eV above the valence-band top and 6.37 eV below the conduction-band bottom. No negative state was found to be stable in the gap.", "Counting from the valence-band top, the study from r²SCAN's energies, in HSE06's gap of 6.5 eV, has (+4/+2) at 0.28 eV; (+2/+1) at 0.65 eV; (+1/0) at 1.30 eV. That puts (+4/+2) 6.25 eV, (+2/+1) 5.89 eV and (+1/0) 5.24 eV below HSE06's conduction-band bottom.", "At a charge of 0, it has 6 Mg at 2.34 Å, where O had 6 Mg at 2.10 Å. At a charge of +1, with one unpaired electron and 53% of the atoms' spin on one Se, it has 6 Mg at 2.38 Å, where O had 6 Mg at 2.10 Å.", "The defect's own relaxation in DD-RSH-CAM gained 0.11 eV at +4, 0.22 eV at +3, 0.18 eV at +2, 0.05 eV at +1 and 0.01 eV at 0.", "At a charge of +1 the defect can capture an electron from the conduction-band bottom, which frees 6.37 eV. The atoms then move, by 1.2 amu^½ Å in mass-weighted distance, and give 1.14 eV to phonons, so the emission peaks at 5.24 eV. Of that relaxation, 0.50 eV is the correction for the cell's size, mostly for the ions' polarisation beyond it. The motion and its forces are only those within the cell. By the forces that set off that motion, the phonons' mean energy is 72 meV, and so the Huang–Rhys factor is 16. That makes the band 0.67 eV wide at half its height in the cold, and 0.72 eV at 300 K. The two states' parabolas cross 6.0 eV up, which is the classical barrier to capture without light. Any error in DD-RSH-CAM's gap passes into these energies. Stiff modes rule the phonons' mean energy, so the Huang–Rhys factor is a lower bound. This hybrid's light, as it's calculated here, wasn't checked against measurement.", "In the study in r²SCAN, the last hole at a charge of +4 is bound hardly more deeply, if at all, than one that traps itself in the perfect crystal, which gains 0.33 eV with its self-interaction avoided. So it may belong or pass to the host, and that charge may not be stable. In our tests on oxides of Zn, Cd or main-group metals, DD-RSH-CAM's gap was usually wider than the measured one, in nine of them by 0.7 eV on average. So this gap may be too wide, and levels may lie nearer one edge or both than is given."]}, "run_times": ["HSE06 single point, with a search for lower states, in our DFT code, 2 runs (78 atoms): 120 to 170 s each on 8 vCPUs (AMD EPYC).", "HSE06 relaxation, with a search for lower states, in our DFT code, 6 runs (78 atoms): 87 to 1,526 s each on 8 vCPUs (AMD EPYC).", "HSE06 band edges of the host in our DFT code (2 atoms): 5 s on 16 vCPUs (AMD EPYC).", "DD-RSH-CAM single point, with a search for lower states, in our DFT code, 2 runs (78 atoms): 198 to 275 s each on 8 vCPUs (AMD EPYC).", "DD-RSH-CAM relaxation, with a search for lower states, in our DFT code, 6 runs (78 atoms): 150 to 2,061 s each on 8 vCPUs (AMD EPYC, Intel Xeon).", "DD-RSH-CAM band edges of the host in our DFT code (2 atoms): 6 s on 16 vCPUs (AMD EPYC).", "HSE06 single point of a reference in our DFT code, 2 runs (2 to 3 atoms): 10 to 26 s each on 8 vCPUs (AMD EPYC).", "r²SCAN single point, with a search for lower states, in our DFT code, 5 runs (78 atoms): 37 to 263 s each on 8 vCPUs (AMD EPYC, Intel Xeon).", "r²SCAN single point of a reference in our DFT code, 2 runs (2 to 3 atoms): 4 to 9 s each on 8 vCPUs (AMD EPYC).", "G₀W₀ of the host in our DFT code (2 atoms): 4 s on 32 vCPUs (AMD EPYC).", "G₀W₀ of a doped supercell in our DFT code (78 atoms): 113 s on 16 vCPUs (Intel Xeon)."]}